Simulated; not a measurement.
{"formula": "Rb2CuCl4", "space_group": "Cmce", "property": "a first look at the mean thermal expansion and, from orthorhombic up, each axis's", "method": {"name": "quasi-harmonic phonons in a learned potential, starting from the crystal as relaxed in r²SCAN+rVV10", "program": "the learned potential PET-OMat", "settings": {"potential": "PET-OMat"}, "run_in": "PET-OMat", "in_general": "The potential, not DFT, relaxes the crystal, whose phonons are calculated with it pulled and pushed. Grüneisen's relation gives the expansion, at the volume of 0 K. A potential's phonons can change erratically with strain. Which axis expands most is often wrong. The potential gives the forces and stresses. Our own scripts relax the crystal and take its compliance and force constants by finite differences, phonopy interpolates those, and the scripts sum over the modes."}, "caution": "Some of these results are doubtful; see the notes after them.", "values": {"mean_linear_thermal_expansion_at_300_K_by_a_learned_potential_in_10⁻⁶/K": null, "mean_linear_thermal_expansion_from_300_to_1000_K_by_a_learned_potential_in_10⁻⁶/K": null, "mean_Grüneisen_parameter_at_300_K_by_a_learned_potential": null, "thermal_pressure_coefficient_at_300_K_by_a_learned_potential_in_MPa/K": null, "Reuss_bulk_modulus_at_300_K_by_a_learned_potential_in_GPa": null, "heat_capacity_at_constant_pressure_at_300_K_by_a_learned_potential_in_J/(K·mol_of_atoms)": null, "thermal_expansion_along_a_at_300_K_by_a_learned_potential_in_10⁻⁶/K": null, "thermal_expansion_along_b_at_300_K_by_a_learned_potential_in_10⁻⁶/K": null, "thermal_expansion_along_c_at_300_K_by_a_learned_potential_in_10⁻⁶/K": null}, "structure": {"cell": {"a": 15.575, "b": 7.033, "c": 7.034}, "sites": [["Rb", "8d", 0.3603, 0, 0], ["Cu", "4a", 0, 0, 0], ["Cl", "8d", 0.1518, 0, 0], ["Cl", "8f", 0, 0.2285, 0.2285]], "relaxed_in": "r²SCAN+rVV10", "starting_structure": "a measured one from the Crystallography Open Database"}, "notes_on_the_results": {"notes": ["Thermal expansion, quasi-harmonic to first order, in the learned potential PET-OMat, which learned PBE. The potential itself relaxed the crystal, to 29.73 Å³ per atom (8% more than in r²SCAN+rVV10), and every value here is for that structure, which DFT didn't relax. The expansion isn't settled, since some modes change so steeply with strain that the approximation fails by 300 K, as it does near a soft mode or in a very anharmonic crystal. Taken at face value it gives a mean linear coefficient of 60.3 × 10⁻⁶/K. The numbers that follow may be far off, and aren't counted as results. The phonons are on a dense mesh, with the crystal pulled and pushed a little. The axes are those of its cell in Cmce, with a = 15.77, b = 7.26 and c = 7.27 Å. The values along them are very unsure: the length of our pulls alone can part two equivalent directions by 10 × 10⁻⁶/K, as it did when hcp Zr was treated as orthorhombic. It leaves out electrons, spins, defects, melting and other changes of phase, and any anharmonicity beyond the modes' shift with strain. PET-OMat takes no spins as input, and learned mostly from parallel ones.", "Structure as PET-OMat, and not DFT, relaxed it: {\"group\": \"Cmce\", \"cell\": {\"a\": 15.771, \"b\": 7.265, \"c\": 7.266}, \"sites\": [[\"Rb\", \"8d\", 0.3618, 0, 0], [\"Cu\", \"4a\", 0, 0, 0], [\"Cl\", \"8d\", 0.1509, 0, 0], [\"Cl\", \"8f\", 0, 0.2224, 0.2223]]} Neighbours: Rb has 9 Cl (1 at 3.33, 4 at 3.38 and 4 at 3.64 Å). Cu has 6 Cl (2 at 2.29, 2 at 2.38 and 2 at 2.85 Å) [CuCl₆ octahedron, uneven bonds]. Cl1 has 1 Cu at 2.38 Å and 5 Rb (1 at 3.33 and 4 at 3.64 Å). Cl2 has 2 Cu at 2.29 and 2.85 Å (180° apart) and 4 Rb at 3.38 Å.", "At 300 K the mean linear coefficient is 60.3 × 10⁻⁶/K: 12.7 along a, 83.8 along b and 84.5 along c. The mean coefficient is 56.2 at 100 K and 59.6 at 200 K. By 400 K its length along an axis has changed by over 1.7%, beyond which this first-order theory isn't trusted. At face value, and if the crystal stays solid, it gives an average of 60.7 from 300 to 1000 K, which isn't counted as a result. The modes and the stiffness are kept as at 0 K, so a real crystal's coefficient usually rises further when hot.", "At 300 K the coefficient is the mean Grüneisen parameter, 1.67, times the heat capacity, 1.34 J/(K cm³), over three times the bulk modulus, 12.4 GPa by Reuss's bound, all at the volume that zero-point motion gives at 0 K. The first two multiply to the thermal pressure coefficient, by which the pressure rises at fixed volume: 2.24 MPa/K.", "The lowest third of the modes, at 46 cm⁻¹ on average and with 58% of their kinetic energy on Rb, have a Grüneisen parameter of 2.96, and add 36.6 × 10⁻⁶/K to the mean coefficient. For the middle third (91 cm⁻¹, 62% on Cl) those are 1.74 and 21.3, and for the highest (193 cm⁻¹, 79% on Cl) 0.21 and 2.4.", "If the cell were held, the thermal pressure would grow by 2.08 along a, 2.25 along b and 2.26 along c, in MPa/K. The compliances that turn that into strain, at the volume of 0 K, are S₁₁ = 40.1, S₂₂ = 63.2, S₃₃ = 63.2, S₁₂ = −15.7, S₁₃ = −15.6 and S₂₃ = −11.6 per TPa.", "Zero-point motion changes the static crystal's volume by +0.82%, and warming to 300 K by a further +4.81%. That takes the bulk modulus from the static crystal's 12.7 GPa to 10.6. The heat capacity at 300 K is 24.2 J/(K·mol of atoms) at constant volume, and 26.4 at constant pressure."]}, "run_times": {"this_calculation": ["The learned potential PET-OMat, relaxation (14 atoms): 14 s on 4 vCPUs (AMD EPYC).", "The learned potential PET-OMat, relaxation, and quasi-harmonic phonons in supercells (14-atom unit cell): 2.2 min on 4 vCPUs (AMD EPYC).", "Together these used 9.9 vCPU-minutes."]}}